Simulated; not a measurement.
{"formula": "Ba3SnP3", "space_group": "P2_1/c", "property": "surface energy and band edges", "of": {"face": "(1 0 0)", "termination": "Ba, with SnP at 0.82 Å beneath it as cut"}, "method": {"name": "r²SCAN+rVV10 on a slab, with HSE06 for the band edges that are marked so", "program": "dft", "known_error": "In our tests on ten faces, ionisation energies were on average 0.4 eV off in HSE06 and 0.8 in r²SCAN, and up to 1.1 and 1.7 too low (MgO), and seven faces' affinities 0.3 and 0.4 eV off on average, and up to 0.9 and 1.2; the surface energy is untested."}, "notes": ["The band edges given are the crystal's own.", "The surface stress is rough: in our test on one face of a metal, it went from 0.8 to 1.9 N/m with the mesh and the thickness.", "The cut breaks 14.6 Ba–P (3.13 to 3.70 Å) and 1.8 Sn–Sn (2.91 Å) bonds per nm², for the two new faces together.", "The slab is bare and stoichiometric. A learned potential (PET-OMat) chose its cut and starting positions, from which r²SCAN+rVV10 relaxed it, with its middle held. A reconstruction may have been missed.", "The values leave out spin–orbit coupling."], "caution": "Some of these results are doubtful; see the notes after them.", "values": {"surface_energy_J_per_m2": 0.81, "ionisation_energy_eV": 3.1, "electron_affinity_eV": 2.08, "ionisation_energy_hse06_eV": 3.2, "electron_affinity_hse06_eV": 1.82, "work_function_eV": 2.88, "gap_at_face_eV": 0.0, "tensile_surface_stress_averaged_over_directions_N_per_m": 0.3, "outer_atoms_move_out_from_slab_middle_A": {"Ba": -0.39}}, "structure": {"cell": {"a": 8.819, "b": 12.697, "c": 8.625, "beta": 114.23}, "sites": [["Ba", "4e", 0.0001, 0.1648, 0.0088], ["Ba", "4e", 0.2321, 0.5696, 0.2016], ["Ba", "4e", 0.4396, 0.2053, 0.821], ["Sn", "4e", 0.3354, 0.5062, 0.8616], ["P", "4e", 0.1664, 0.1322, 0.433], ["P", "4e", 0.2574, 0.6972, 0.8749], ["P", "4e", 0.3407, 0.0314, 0.0806]], "relaxed_in": "r²SCAN+rVV10", "starting_structure": "a calculated one from the Materials Project", "slab": {"atoms": 84, "thickness_A": 24.1, "surface_cell": {"a": 8.63, "b": 12.7, "gamma": 90.0}}}, "ground_state": {"method": "r²SCAN+rVV10", "program": "dft", "energy_above_hull_meV_per_atom": 0, "magnetic_order": "none"}, "notes_on_the_results": {"notes": ["The face has states of its own at the Fermi level. Moments or a larger reconstruction could open a gap and lower the energy.", "HSE06 was run on a mesh that is coarse for a slab with no gap, so its band edges are less sure.", "Another cut of this face gives 0.69 J/m².", "The remaining notes are on the crystal's structure and ground state.", "At its size, the gap in r²SCAN+rVV10 is typically 20 to 40% too narrow, by our tests, and can be under half the real one."]}, "run_times": {"this_property": ["The learned potential PET-OMat, first guess at the structure, which DFT may not use (28 atoms): 8 s on 4 vCPUs (Intel Xeon).", "The learned potential PET-OMat, screening and relaxations of candidate slabs, 3 runs (at most 128 atoms): from 75 s (1 face) to 13 min (15 faces) on 16 vCPUs, summing to 17 min.", "r²SCAN+rVV10 relaxation in a fixed cell, 12 runs (cell with vacuum): from 27 s (28 atoms, 4 k-points, 5 steps) to 3.5 min (84 atoms, 6 k-points, 9 steps) on 16 vCPUs (AMD EPYC), summing to 16 min.", "r²SCAN+rVV10 single point, 19 runs: from 14 s (28 atoms, 9 k-points, cell with vacuum) to 3.1 min (84 atoms, 35 k-points, cell with vacuum) on 16 vCPUs (AMD EPYC), summing to 20 min.", "r²SCAN+rVV10 single point (28 atoms, 4 k-points, cell with vacuum): 55 s on 4 vCPUs (AMD EPYC).", "HSE06 single point with band energies (28 atoms, 10 k-points, bands at 6 k-points): 41 s on 32 vCPUs (AMD EPYC).", "r²SCAN+rVV10 single point with band energies, 5 runs: from 12 s (28 atoms, 12 k-points, bands at 1 k-point) to 5.5 min (84 atoms, 12 k-points, bands at 14 k-points, cell with vacuum) on 16 vCPUs (AMD EPYC), summing to 11 min.", "HSE06 single point, 2 runs (28 atoms, cell with vacuum): 6.2 min (4 k-points) and 17 min (9 k-points) on 16 vCPUs (AMD EPYC).", "HSE06 single point, 3 runs (56 atoms, cell with vacuum): from 80 min (4 k-points) to 2.1 h (6 k-points) on 32 vCPUs (AMD EPYC), summing to 5.2 h.", "Together these used 191 vCPU-hours.", "These runs were for 5 cuts of its faces together."]}}